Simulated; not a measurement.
{"formula": "Sr2ScPd4Sb3", "space_group": "P-4m2", "property": "relaxed structure and formation energy", "method": {"name": "r²SCAN", "program": "dft", "known_error": "On compounds other than oxides and halides in our tests, it missed measured formation enthalpies by 0.06 eV per atom and volumes by 1.6% on average. Its competing phases and elements may have used any of our builds. Put on one zero, their energies agreed within 0.13 meV per atom in nine of ten, but about one magnetic run in fifty ended in another state."}, "notes": ["A learned potential took the relaxation's first steps, and DFT finished it. No distortion of lower symmetry was looked for, except any that an order of spins or orbitals brings, so the crystal may be unstable against one.", "The values with spin–orbit coupling rest on a further run, with no atom moved. All the others leave it out.", "The hull is built from a list of measured and predicted phases of these elements, in the same method. Most of those were relaxed by a learned potential and then loosely by DFT, which in a few left the potential's cell as it was.", "In our tests the cohesive energies of 22 transition metals missed by 0.4 eV per atom on average, and a compound carries its elements' errors in proportion.", "The states at the Fermi level are averaged over about 0.1 eV.", "A label such as Pd1 counts that element's sites, in the structure's order.", "Our list of phases has no other structure of this formula, so none was compared."], "structure": {"cell": {"a": 4.508, "c": 11.34}, "sites": [["Sr", "2g", 0, 0.5, 0.2668], ["Sc", "1a", 0, 0, 0], ["Pd", "1c", 0.5, 0.5, 0.5], ["Pd", "1d", 0, 0, 0.5], ["Pd", "2g", 0, 0.5, 0.8638], ["Sb", "1b", 0.5, 0.5, 0], ["Sb", "2g", 0, 0.5, 0.6299]], "relaxed_in": "r²SCAN", "before_relaxation": {"source": "a calculated one from the Alexandria database", "space_group": "P-4m2", "cell": {"a": 4.543, "c": 11.363}, "sites": [["Sr", "2g", 0, 0.5, 0.267], ["Sc", "1a", 0, 0, 0], ["Pd", "1c", 0.5, 0.5, 0.5], ["Pd", "1d", 0, 0, 0.5], ["Pd", "2g", 0, 0.5, 0.864], ["Sb", "1b", 0.5, 0.5, 0], ["Sb", "2g", 0, 0.5, 0.63]]}}, "values": {"formation_energy_eV_per_atom": -0.91, "energy_above_hull_meV_per_atom": 81, "cohesive_energy_eV_per_atom": 4.08, "band_gap_eV": 0.0, "states_at_fermi_level_per_eV_per_atom": 0.61, "unenhanced_sommerfeld_coefficient_mJ_per_K2_per_mol_of_atoms": 1.44, "density_g_per_cm3": 7.29, "volume_Å3_per_atom": 23.04, "magnetic_order": "none", "formation_energy_with_spin_orbit_eV_per_atom": -0.905, "band_gap_with_spin_orbit_eV": 0.0, "states_at_fermi_level_with_spin_orbit_per_eV_per_atom": 0.61, "dimensions_of_bonding": 3, "is_polar": false, "nearest_neighbours_Å": {"Pd–Sb": 2.65, "Sc–Pd": 2.73, "Sr–Sb": 3.4}, "neighbours": {"Sr": "6 Sb (4 at 3.40 and 2 at 3.77 Å), 8 Pd (4 at 3.47 and 4 at 3.51 Å) and 2 Sc at 3.77 Å [1 more Sb at 4.12 Å]", "Sc": "4 Pd at 2.73 Å, 4 Sb at 3.19 Å and 4 Sr at 3.77 Å [distorted cuboctahedron]", "Pd1 and Pd2": "4 Sb at 2.69 Å, 4 Pd at 3.19 Å and 4 Sr at 3.47 Å", "Pd3": "3 Sb (1 at 2.65 and 2 at 2.73 Å), 2 Sc at 2.73 Å and 4 Sr at 3.51 Å", "Sb1": "4 Pd at 2.73 Å, 4 Sc at 3.19 Å and 4 Sr at 3.77 Å [distorted cuboctahedron]", "Sb2": "5 Pd (1 at 2.65 and 4 at 2.69 Å) and 4 Sr at 3.40 Å"}, "lowest_mixture_of_other_formulas": [{"formula": "SrPdSb", "space_group": "P-6m2", "share_of_atoms": 0.525, "formation_energy_eV_per_atom": -1.013, "structure_is_by_analogy": true}, {"formula": "ScPdSb", "space_group": "F-43m", "share_of_atoms": 0.225, "formation_energy_eV_per_atom": -1.141, "structure_is_from": "the Materials Project"}, {"formula": "SrPd3Sb2", "space_group": "C2/m", "share_of_atoms": 0.15, "formation_energy_eV_per_atom": -0.769, "structure_is_from": "Alexandria"}, {"formula": "ScPd3", "space_group": "Pm-3m", "share_of_atoms": 0.1, "formation_energy_eV_per_atom": -0.867, "structure_is_from": "the Materials Project"}], "energy_above_that_mixture_meV_per_atom": 81}, "notes_on_the_results": {"notes": ["The formation energy is relative to fcc Sr (ferromagnetic in r²SCAN, unlike the real metal; the moments lower that metal by about 8 meV per Sr atom), hcp Sc (ferromagnetic in r²SCAN, unlike the real metal; the moments lower that metal by about 40 meV per Sc atom), fcc Pd (ferromagnetic in r²SCAN, unlike the real metal; the moments lower that metal by about 10 meV per Pd atom) and rhombohedral Sb.", "No lower state came from starting with parallel or opposed spins."]}, "run_times": {"relaxation_and_ground_state": ["The learned potential PET-MAD, first guess at the structure, which DFT may not use (10 atoms): 10 s on 4 vCPUs (AMD EPYC).", "r²SCAN single point, 15 runs: from 15 s (10 atoms, 128 k-points, light settings) to 71 s (20 atoms, 64 k-points, spin-polarised, light settings) on 4 vCPUs (Intel Xeon), summing to 8.0 min.", "r²SCAN single point (20 atoms, 64 k-points, spin-polarised, light settings): 24 s on 16 vCPUs (AMD EPYC).", "r²SCAN relaxation (10 atoms, 196 k-points, 5 steps): 8 s on 16 vCPUs (AMD EPYC).", "r²SCAN single point with band energies (10 atoms, 196 k-points, bands at 121 k-points): 35 s on 16 vCPUs (Intel Xeon).", "r²SCAN single point with density of states (10 atoms, 147 k-points, 1,176-point k-mesh for the density of states): 22 s on 16 vCPUs (Intel Xeon).", "r²SCAN+SOC single point with density of states (10 atoms, 147 k-points, 1,176-point k-mesh for the density of states): 58 s on 16 vCPUs (Intel Xeon).", "Together these used 72 vCPU-minutes."]}}